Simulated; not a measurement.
{"formula": "BaAu8Bi3", "space_group": "P3m1", "property": "plasma frequency and Fermi velocity", "method": {"name": "r²SCAN", "program": "The DFT code and BoltzTraP2 26.3.1", "known_error": "In our tests on 28 metals, its plasma frequencies missed the measured ones by 13% in the median and were mostly too high, most of all in the magnets Fe and FeSn, at 1.7 and 2.6 times the measured."}, "notes": ["BoltzTraP2 interpolated the bands from 264 irreducible k-points. The sums over the Fermi surface are at 300 K, without spin–orbit coupling. The plasma frequency is Drude's, unscreened. All electrons are taken to have one mean free path λ, which isn't calculated. Correlations that make electrons heavier are left out."], "values": {"plasma_frequency_eV": 2.84, "rms_fermi_velocity_1e5_m_per_s": 5.51, "resistivity_times_mean_free_path_1e-16_ohm_m2": 35.5, "lowest_plasma_frequency_eV": 2.54, "highest_plasma_frequency_eV": 2.98, "resistivity_times_mean_free_path_along_best_axis_1e-16_ohm_m2": 32.6, "resistivity_times_mean_free_path_along_worst_axis_1e-16_ohm_m2": 43.2}, "structure": {"cell": {"a": 5.727, "c": 9.577}, "sites": [["Ba", "1a", 0, 0, 0], ["Au", "1b", "1/3", "2/3", 0.0652], ["Au", "1b", "1/3", "2/3", 0.5674], ["Au", "3d", 0.166, 0.834, 0.3169], ["Au", "3d", 0.5013, 0.4987, 0.8162], ["Bi", "1a", 0, 0, 0.5926], ["Bi", "1c", "2/3", "1/3", 0.1789], ["Bi", "1c", "2/3", "1/3", 0.5402]], "relaxed_in": "r²SCAN", "starting_structure": "a calculated one from the Alexandria database"}, "ground_state": {"method": "r²SCAN", "program": "dft", "energy_above_hull_meV_per_atom": 71, "magnetic_order": "none"}, "notes_on_the_results": {"notes": ["The plasma frequency is 2.98 eV in the ab plane and 2.54 along c, with a root mean square of 2.84. On their own k-mesh, these sums have 0.23 states per eV and atom at the Fermi level.", "The resistivity times λ is 32.6 × 10⁻¹⁶ Ω m² in the ab plane and 43.2 along c, with a harmonic mean of 35.5.", "The remaining notes are on the crystal's structure and ground state.", "Spin–orbit coupling takes the ground state's density of states at the Fermi level from 0.23 to 0.30 per eV per atom."]}, "run_times": {"this_property": ["r²SCAN single point with band energies, 5 runs (12 atoms, 196 k-points): from 12 s (bands at 40 k-points) to 48 s (bands at 320 k-points) on 16 vCPUs (AMD EPYC), summing to 2.6 min.", "BoltzTraP2, band interpolation and Boltzmann transport, 3 runs (12 atoms, 4 bands): from 4 s (40 irreducible k-points) to 4 s (264 irreducible k-points) on 4 vCPUs (Intel Xeon), summing to 12 s.", "Together these used 43 vCPU-minutes."]}}